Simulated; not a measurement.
{"formula": "Ge2SiF8", "space_group": "C2/m", "property": "refractive index and optical absorption", "method": {"name": "r²SCAN+rVV10 by independent particles, moved to HSE06's gap, without excitons, local fields, phonons or spin–orbit coupling", "program": "dft", "known_error": "In our tests on 54 crystals with direct gaps over 1.2 eV, it missed the refractive index measured below the gap by 3% on average, while Abbe numbers were about a quarter too high, and absorption near the edge was often only half the measured."}, "notes": ["Local fields would lower the index and the absorption most for light polarised perpendicular to its layers. In our tests on four layered semiconductors, that index less the one within the layers was 0.2 to 0.6 too high, so a large birefringence may be half the real one, and a small one many times too small or of the wrong sign.", "The onsets rest on HSE06's gap, which is too narrow in such halides, and leave out excitons, which lower a real edge and so take back part of that error. In our tests on five, that gap lay from 1.5 eV under the measured edge of absorption to 0.3 above it.", "Coordinates of k are in the reciprocal axes of the conventional cell.", "The remaining notes are on the crystal's structure and ground state.", "The gap of a halide in r²SCAN+rVV10 is typically 25 to 35% too narrow, by our tests."], "values": {"refractive_index_at_long_wavelengths": 1.59, "electronic_permittivity": 2.54, "refractive_index_at_589_nm": 1.61, "refractive_index_at_589_nm_by_polarisation": {"nearly perpendicular to the ab plane": 1.58, "along b": 1.63, "at 6° from a": 1.63}, "birefringence_at_long_wavelengths": 0.047, "birefringence_at_589_nm": 0.052, "abbe_number": 42, "onset_of_direct_absorption_at_1_per_μm_eV": 6.22, "onset_above_band_gap_eV": 0.1, "onset_of_direct_absorption_at_10_per_μm_eV": 6.61, "direct_absorption_at_589_nm_per_μm": 0, "efficiency_of_an_ideal_solar_cell_0.5_μm_thick_by_direct_absorption_percent": 0.0}, "structure": {"cell": {"a": 9.066, "b": 6.766, "c": 4.989, "beta": 105.77}, "sites": [["Ge", "4i", 0.3525, 0, 0.7327], ["Si", "2a", 0, 0, 0], ["F", "4i", 0.1136, 0, 0.7821], ["F", "4i", 0.3989, 0, 0.1208], ["F", "8j", 0.112, 0.1762, 0.1988]], "relaxed_in": "r²SCAN+rVV10", "starting_structure": "a calculated one from the Alexandria database"}, "ground_state": {"method": "r²SCAN+rVV10", "program": "dft", "energy_above_hull_meV_per_atom": 30, "magnetic_order": "none"}, "notes_on_the_results": {"notes": ["Every transition is moved up by 0.89 eV, which makes the least direct gap 6.14 eV, as in HSE06. That is also its band gap, to within 0.02 eV.", "The transition across r²SCAN+rVV10's least direct gap, at the zone-boundary point k = (0.5, 0.5, −0.5), is forbidden or nearly so: its Kane energy 2|p|²/m is under 0.01 eV. The first transition at that point whose mean Kane energy is 1 eV or more lies 0.43 eV higher.", "Some polarisation reaches 1 per μm at 6.19 eV, and at 6.54 eV all of them do, a spread of 0.35 eV. The first polarisation lies at 26° from c and the last along b, 90° apart.", "Up to 13 eV, the mean ε₂, smoothed by 0.1 eV, has 5 peaks, of which the lowest in energy and the most prominent are 3.5 at 7.5 eV, 3.1 at 8.2 eV, 2.4 at 9.5 eV and 1.7 at 10.6 eV."]}, "run_times": {"this_property": ["HSE06 single point with band energies (11 atoms, 45 k-points, bands at 8 k-points): 11 s on 16 vCPUs (AMD EPYC).", "r²SCAN+rVV10 single point with independent-particle optics (11 atoms, 120 k-points, 60-point k-mesh for the optics, 77 bands, k·p interpolation between the k-points): 52 s on 4 vCPUs (AMD EPYC).", "r²SCAN+rVV10 single point with independent-particle optics (11 atoms, 120 k-points, 1 k-point for the optics, 21 empty bands): 17 s on 4 vCPUs (AMD EPYC).", "Together these used 7.5 vCPU-minutes."]}}